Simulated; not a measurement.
{"formula": "ZrNi", "space_group": "Cmcm", "property": "sound speeds, the Debye temperature, and rough estimates of the thermal conductivity", "method": {"name": "Christoffel's equation for sound, starting from the crystal as relaxed in PBEsol", "program": "dft", "run_in": "PBEsol", "by_quantity": ["Debye temperature, longitudinal speed of sound, transverse speed of sound: PBEsol, from the elastic constants"], "in_general": "The elastic constants, from strained cells in the ground state's own method, give the speeds and the Debye temperature. Cahill's model gives the conductivity of a glass, and Slack's formula a rough one for the crystal, with no scattering calculated and the anharmonicity guessed from Poisson's ratio. In our test on 51 measured crystals, with r²SCAN's elastic constants, Slack's was typically off by a factor of 2.6, either way. The ground state's own program gives the stresses. Our own scripts fit the elastic constants to them, and apply the published formulas."}, "structure": {"cell": {"a": 3.256, "b": 9.875, "c": 4.019}, "sites": [["Zr", "4c", 0, 0.1389, 0.25], ["Ni", "4c", 0, 0.4172, 0.25]], "relaxed_in": "PBEsol", "starting_structure": "a measured one from the Crystallography Open Database"}, "values": {"longitudinal_sound_speed_of_a_polycrystal_in_km/s": 5.13, "shear_sound_speed_of_a_polycrystal_in_km/s": 2.23, "Debye_mean_of_the_sound_speeds_in_km/s": 2.46, "highest_sound_speed_in_any_direction_in_km/s": 5.78, "lowest_sound_speed_in_any_direction_in_km/s": 1.1, "acoustic_impedance_of_a_polycrystal_in_MRayl": 39.5, "Debye_temperature_from_the_elastic_constants_in_K": 290, "least_lattice_thermal_conductivity_at_300_K_by_Cahill's_model_in_W/(m_K)": 0.76, "lattice_thermal_conductivity_at_300_K_by_Slack's_formula_in_W/(m_K)": null}, "notes_on_the_results": {"notes": ["Sound, from the elastic constants by the DFT code's PBEsol: in a polycrystal 5.13 km/s lengthwise and 2.23 in shear, from a bulk modulus of 152 GPa, a shear modulus of 38.2 GPa and a density of 7.71 g/cm³. Its acoustic impedance is 39.5 MRayl.", "The three waves' speeds in km/s are 5.00, 3.00 and 1.10 along a; 5.23, 3.36 and 1.10 along b; 5.28, 3.36 and 3.00 along c. Over all directions they range from 1.10 to 5.78.", "Debye temperature: 290 K, from a mean speed of 2.46 km/s, which is over the single crystal's directions and weights the slowest waves most.", "Cahill's model gives 0.76 W/(m K) at 300 K for the conductivity that its lattice would have as a glass, which is roughly the least that it could have.", "In PBEsol it is a metal, whose electrons carry and scatter heat, so Slack's estimate is left out."]}, "run_times": {"this_calculation": ["PBEsol relaxation in a fixed cell for the elastic constants, 6 runs (4 atoms, 9,522 k-points): from 62 s to 3.4 min (both of those: 5 steps) on 16 vCPUs, summing to 12 min."]}}